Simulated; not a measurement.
{"formula": "Fe2Te4O11", "space_group": "P2_1/c", "property": "band gap", "method": {"name": "HSE06, without phonons or spin–orbit coupling, but for the values that name the coupling", "program": "dft", "known_error": "In our tests on 44 magnetic insulators of 3d metals, HSE06 missed the measured gap, mostly an edge of absorption, by 0.7 eV on average, and was usually too wide."}, "notes": ["Whether the gap is direct is judged in the zone of the magnetic cell, which is twice as large as the crystal's primitive cell and folds its bands.", "Excitations within a partly filled d shell can absorb light far below this gap.", "That is with the moments along c, and is only an estimate, since a magnet's band edges may be other states in the two methods.", "The remaining notes are on the crystal's structure and ground state.", "r²SCAN+U can choose the wrong magnetic order, or give one to a crystal that really has none."], "values": {"band_gap_eV": 3.4, "gap_type": "direct", "least_direct_gap_eV": 3.4, "band_gap_with_spin_orbit_eV": 3.38, "sizes_of_the_largest_moments_within_atomic_spheres_μB": {"Fe": 4.0, "O": 0.14}}, "structure": {"cell": {"a": 11.861, "b": 6.981, "c": 14.198, "beta": 123.17}, "sites": [["Fe", "4e", 0.1143, 0.2462, 0.3714], ["Fe", "4e", 0.285, 0.5451, 0.5986], ["Te", "4e", 0.0025, 0.2409, 0.523], ["Te", "4e", 0.2284, 0.7005, 0.3364], ["Te", "4e", 0.3753, 0.2048, 0.3653], ["Te", "4e", 0.3991, 0.1018, 0.6469], ["O", "4e", 0.0451, 0.7437, 0.2721], ["O", "4e", 0.0701, 0.0625, 0.4607], ["O", "4e", 0.0947, 0.0804, 0.9734], ["O", "4e", 0.164, 0.7231, 0.6134], ["O", "4e", 0.2063, 0.0756, 0.8228], ["O", "4e", 0.2431, 0.0653, 0.3722], ["O", "4e", 0.278, 0.7094, 0.4853], ["O", "4e", 0.2933, 0.1791, 0.2071], ["O", "4e", 0.3653, 0.1732, 0.0632], ["O", "4e", 0.4553, 0.6767, 0.7096], ["O", "4e", 0.4744, 0.5374, 0.8951]], "relaxed_in": "r²SCAN+U (U = 2.5 eV on Fe)", "starting_structure": "a measured one from the Crystallography Open Database"}, "ground_state": {"method": "r²SCAN+U", "program": "dft", "energy_above_hull_meV_per_atom": 0, "band_gap_eV": 2.53, "band_gap_with_spin_orbit_eV": 2.51, "magnetic_order": "antiferromagnetic"}, "notes_on_the_results": {"notes": ["The gap with spin–orbit coupling is HSE06's, less the 0.02 eV that the coupling takes from the gap in r²SCAN+U on this structure."]}, "run_times": {"this_property": ["HSE06 single point with band energies (136 atoms, 4 k-points, bands at 3 k-points, spin-polarised): 7.0 min on 32 vCPUs (AMD EPYC)."]}}